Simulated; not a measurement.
{"formula": "MgIrGa4", "space_group": "C2/m", "property": "optical response and colour of a metal", "method": {"name": "r²SCAN", "program": "dft", "known_error": "In our tests on 21 metals, its reflectance near 633 nm missed the measured one by 4 percentage points in the median, but by 19 to 28 in copper, TiN and AuAl₂, and in an earlier test by 38 in VN."}, "notes": ["The spectrum is that of independent particles, without local fields or spin–orbit coupling. The free electrons' damping isn't calculated, but taken as 0.1 eV. The transitions between bands are smeared by 0.1 eV, and their lifetimes, which would smooth peaks and dips, are left out.", "A reflectance is a flat surface's at normal incidence, and the colour is that of its mirror reflection in daylight. They and ε are means over polarisations. The film is free-standing and has that mean ε, and the sunlight is AM1.5G. The sphere is far smaller than the wavelength, and a value for a range is a mean over photon energy. The dip is the lowest clear local minimum from 390 to 750 nm, and its place is only rough.", "The lowest plasmon is taken as the first energy at which ε₁ rises through zero with an ε₂ under 2, or under 5 if that zero is sharp. The strongest peak of energy loss can lie far higher. Over 8 eV ε₁ often grazes zero, so the plasmon can be many eV wide, and another zero could have counted. Its energy hasn't been tested against measurement."], "structure": {"cell": {"a": 12.779, "b": 4.33, "c": 7.492, "beta": 100.84}, "sites": [["Mg", "4i", 0.1454, 0, 0.7318], ["Ir", "2a", 0, 0, 0], ["Ir", "2d", 0, 0.5, 0.5], ["Ga", "4i", 0.0747, 0, 0.3481], ["Ga", "4i", 0.2087, 0, 0.0926], ["Ga", "4i", 0.2959, 0, 0.4568], ["Ga", "4i", 0.4679, 0, 0.1538]], "relaxed_in": "r²SCAN", "starting_structure": "a calculated one from the Alexandria database"}, "values": {"unscreened_plasma_energy_of_free_electrons_eV": 4.84, "least_unscreened_plasma_energy_over_polarisations_eV": 3.0, "polarisation_of_plasmon_and_onset": "in the direction in which the crystal conducts best", "lowest_plasmon_eV": 15.13, "interband_onset_eV": null, "reflectance_percent": {"450 nm": 61, "550 nm": 57, "633 nm": 58, "650 nm": 59}, "permittivity_at_633_nm": {"ε1": 0.47, "ε2": 24}, "dip_in_reflectance": {"wavelength_nm": 540, "reflectance_percent": 57}, "interband_ε2": {"0.5 eV": 58, "0.75 eV": 37, "1 eV": 34, "1.25 eV": 29, "1.5 eV": 26, "2 eV": 23, "3 eV": 16, "5 eV": 8.7}, "colour_CIELAB": {"L*": 81, "a*": 1, "b*": -2, "C*": 3}, "sunlight_absorbed_by_an_opaque_piece_percent": 38, "daylight_through_a_10_nm_film_percent": 19, "width_of_hyperbolic_range_eV": 0.0, "absorption_of_a_small_sphere_in_water_um2_per_um3": {"400 to 700 nm": 13, "700 to 1350 nm": 4.2}, "mean_interband_ε2_from_800_to_2500_nm": 34}, "ground_state": {"method": "r²SCAN", "program": "dft", "energy_above_hull_meV_per_atom": 89, "magnetic_order": "none"}, "notes_on_the_results": {"notes": ["The free electrons' plasma energy is 4.84 eV (5.9 along b, 5.2 along c and 3.0 perpendicular to the bc plane). The plasmon is given for light polarised in the direction in which the crystal conducts best. With the transitions between bands, the lowest plasmon lies at 15.13 eV, where that polarisation's ε₁ rises through zero and ε₂, with the free electrons' part, is 0.47.", "For light polarised in the direction in which the crystal conducts best, the ε₂ of the transitions between bands is already over 1 at 0.3 eV, the lowest energy that is looked at, so no onset is given. A clear window, in which it stays under 1 just above the plasmon, is looked for only where the plasmon lies under 5 eV.", "At 633 nm, by axis, ε is −7.4 + 23i along c, −4.9 + 21i along b and 14 + 27i perpendicular to the bc plane. Depending on the polarisation, the reflectance runs from 54 to 63%, a contrast of 9 points.", "The absorption of a small sphere of it in water has no strong, clear peak between 0.5 and 5 eV, but rises to 57 μm² per μm³ by 5 eV. The sphere's plasmon needs ε₁ near −3.5 and a small ε₂.", "From 0.53 eV to 2.63 eV, ε₁ is negative for one polarisation and positive for another. But to count as hyperbolic it has to be larger in size than ε₂ in both, and no such range is 0.05 eV wide. Within that stretch it comes nearest at 1.12 eV, where ε is −21 + 32i along b and 17 + 25i nearly perpendicular to the bc plane."]}, "run_times": {"this_property": ["r²SCAN single point with independent-particle optics (12 atoms, 300 k-points, 152 bands, k·p interpolation between the k-points): 80 s on 16 vCPUs (Intel Xeon)."]}}